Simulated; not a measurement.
{"property": "binding energies and charge levels of a defect pair", "host": "cubic BN", "formula": "BN", "space_group": "F-43m", "defect": "C on a site of N next to O on a site of N", "symbol": "C_N–O_N", "method": "The defects' values and the gaps are calculated by DFT, and not measured. The main ones are the hybrid HSE06's, with PBE0's and r²SCAN's beside them where those were obtained. The program is the DFT code, a plane-wave PAW code, at 420 eV, with one mean-value k-point in each supercell. In every functional the cell is held at r²SCAN's lattice, and the host's sites and the distances between them are r²SCAN's. At each charge r²SCAN relaxed many starts in the small cell (sites, bonds made or broken, spins and random moves), and the best of those in the main cell. HSE06 then relaxed the best few at the charges that might be stable, with further starts where a carrier might settle on one atom. PBE0, whose gap is wider, relaxed HSE06's lowest states again. Charged cells have Kumagai and Oba's correction (Phys. Rev. B 89, 195205), by our own code, with the static permittivity. Band edges are the perfect crystal's in the same functional, a hybrid's from a coarse mesh plus r²SCAN's change to a fine one, and they aren't shifted to the measured gap. As a check of the size, r²SCAN's lowest structures were relaxed again in the large cell. There is no spin–orbit coupling, dispersion term or vibrational energy. Each run's spin is collinear and fixed. Open shells with no net spin were tried only on dangling bonds in a covalent crystal, or where some moments had turned over by themselves. Holes on separate anions were mostly tried only with parallel spins, so their net spin is undecided.", "known_error": "Against 60 measured levels of pairs, most of them in Si and none a deep one in an oxide, this method's HSE06 missed by 0.09 eV on average and by at most 0.42, so close levels or spins may be in the wrong order, and 14 of the 60 came out metastable or at or beyond a band's edge. Against 18 measured binding energies HSE06 missed by 0.21 eV on average and by at most 0.74, nearly always binding too strongly. Other functionals' values weren't checked against measurements. Levels in wide-gap oxides and nitrides are probably less sure, since they move with the share of exact exchange. The large cell moved about 95% of r²SCAN's levels and bindings by 0.09 eV or less, though it tends to move a layered host's further. Searching 61 defects again, with three times the random moves, found a lower state in HSE06 for 5 of them, by 0.2 to 0.5 eV, and at 7 of 183 stable charges.", "definitions": "The two parts are nearest neighbours of their kinds of site, and an interstitial lies beside its partner or on an atom beside it. A binding energy is the separate parts' energy less the pair's, so it's positive where they attract. At a fixed charge the parts share it in the cheapest way that their counted states allow, which may leave a hole (h⁺) or an electron (e⁻) to the crystal. At a given Fermi level each has its own stable charge, and electrons come and go at that level. A neutral defect is the lowest of its neutral state and its charged ones with their carriers given to the crystal, at the band's edge or self-trapped. Each charge has the lowest sites, shape and spin that were found for it, so a level may join states on unlike sites. Levels are thermodynamic. Stable charges, structures and unlabelled values are HSE06's. A level at or just beyond an edge is of a localised state, and may lie inside the real gap, above all where HSE06's is too narrow. Another functional's values are for the same charges, from its own valence band, and may lie outside its own gap. They're left out where no such state was obtained in it, or its lowest isn't counted. A state isn't counted if a carrier has over 30% of its weight spread on the far half of the atoms, so shallow, hydrogen-like levels are missing, and such a donor or acceptor shows as charged across the gap. Nor is one in which the host breaks down at an extreme charge, by joining its anions with more holes than the parts bring or by further atoms leaving their sites, though most that have a milder charge's shape do count, as do most pairs with v_O at +2. Such states weren't searched in full. A state's energy is its cell's less the perfect cell's, with its electrons exchanged at the valence band's top and no reservoir for its atoms. Its nearest atoms are in Å from its middle. An atom's moment is the spin in its share of the cell, which can be a neighbour's dangling bond's. A small v is a vacancy.", "notes_with_values_in_HSE06_unless_they_name_another_method": [], "band_gap_eV": {"HSE06": 5.79, "PBE0": 6.56, "r2SCAN": 5.0}, "binding_energies": {"at_fixed_charge": [{"reaction": "C_N(0) + O_N(+1) → C_N–O_N(+1)", "binding_eV": {"HSE06": 0.14, "PBE0": 0.14, "r2SCAN": 0.18, "r2SCAN_in_the_large_cell": 0.19}}, {"reaction": "C_N(-1) + O_N(+1) → C_N–O_N(0)", "binding_eV": {"HSE06": 0.85, "PBE0": 0.85, "r2SCAN": 0.84, "r2SCAN_in_the_large_cell": 0.83}}], "by_fermi_level_in_HSE06": [{"fermi_level": "the valence band's top", "reaction": "C_N(+1) + O_N(+1) + e⁻ → C_N–O_N(+1)", "binding_eV": {"HSE06": -0.17}}, {"fermi_level": "mid-gap", "reaction": "C_N(-1) + O_N(+1) → C_N–O_N(0)", "binding_eV": {"HSE06": 0.85}}, {"fermi_level": "the conduction band's bottom", "reaction": "C_N(-1) + O_N(-1) → C_N–O_N(0) + 2 e⁻", "binding_eV": {"HSE06": 0.09}}], "between_neutral_defects_in_HSE06": {"binding_eV": {"HSE06": 5.27}, "with_their_carriers_in_the_crystal": []}, "further_apart_in_r2SCAN": {"charge": 0, "about": "Some pairings beyond nearest neighbours, on the nearest pair's kinds of site, each relaxed once at its spin, with no search. A negative energy means that it's bound more strongly.", "pairings": [{"sites_apart_Å": 3.61, "energy_above_the_nearest_pair_eV": {"r2SCAN": 0.27}}]}}, "stable_charges_in_HSE06": [1, 0], "charge_transition_levels": [{"transition": "(+1/0)", "above_valence_band_eV": {"HSE06": 0.29, "PBE0": 0.65, "r2SCAN": -0.07, "r2SCAN_in_the_large_cell": -0.06}, "below_conduction_band_in_HSE06_eV": 5.5}], "levels_at_or_just_beyond_an_edge_in_HSE06": [{"transition": "(0/-2)", "above_valence_band_eV": {"HSE06": 5.96, "PBE0": 6.34, "r2SCAN": 5.34, "r2SCAN_in_the_large_cell": 5.34}, "below_conduction_band_in_HSE06_eV": -0.16, "below_conduction_band_in_PBE0_eV": 0.22}], "parts_alone": {"C_N": {"stable_charges_in_HSE06": [1, 0, -1], "charge_transition_levels": [{"transition": "(+1/0)", "above_valence_band_eV": {"HSE06": 0.31, "PBE0": 0.67, "r2SCAN": -0.09, "r2SCAN_in_the_large_cell": -0.11}, "below_conduction_band_in_HSE06_eV": 5.48}, {"transition": "(0/-1)", "above_valence_band_eV": {"HSE06": 1.0, "PBE0": 1.36, "r2SCAN": 0.59, "r2SCAN_in_the_large_cell": 0.58}, "below_conduction_band_in_HSE06_eV": 4.79}]}, "O_N": {"stable_charges_in_HSE06": [1, -1], "charge_transition_levels": [{"transition": "(+1/-1)", "above_valence_band_eV": {"HSE06": 5.41, "PBE0": 5.8, "r2SCAN": 4.83, "r2SCAN_in_the_large_cell": 4.83}, "below_conduction_band_in_HSE06_eV": 0.38}], "levels_of_metastable_charges_between": [{"transition": "(+1/0)", "above_valence_band_eV": {"HSE06": 5.42, "PBE0": 5.82, "r2SCAN": 4.78, "r2SCAN_in_the_large_cell": 4.78}, "below_conduction_band_in_HSE06_eV": 0.37}, {"transition": "(0/-1)", "above_valence_band_eV": {"HSE06": 5.4, "PBE0": 5.77, "r2SCAN": 4.87, "r2SCAN_in_the_large_cell": 4.88}, "below_conduction_band_in_HSE06_eV": 0.39}]}}, "states": [{"method": "HSE06", "charge": 2, "stable_for_fermi_levels_eV": null, "net_spin_μB": 0, "structure": "One O lies on a 4-fold site of N, with 4 B at 1.61 to 1.67 Å. One C lies on a 4-fold site of N, with 3 B at 1.54 to 1.56 Å. Those two atoms are 2.58 Å apart.", "energy_eV": {"HSE06": -45.713}, "of_which_Kumagai_Oba_correction_eV": 0.938}, {"method": "HSE06", "charge": 1, "stable_for_fermi_levels_eV": [0.0, 0.29], "net_spin_μB": 1, "structure": "One O lies on a 4-fold site of N, with 4 B at 1.61 to 1.67 Å. One C lies on a 4-fold site of N, with 4 B at 1.53 to 1.73 Å. Those two atoms are 2.58 Å apart. Its largest moments, in μB, are 0.37 on C and 0.15 on B.", "energy_eV": {"HSE06": -46.072}, "of_which_Kumagai_Oba_correction_eV": 0.232, "nearest_atoms": ["O -0.93 -0.03 0.89", "C 0.93 0.03 -0.89", "B 0.02 0.95 -0.07", "B 1.81 0.89 -1.87", "B 1.80 -0.98 -0.03", "B -1.86 0.92 1.82", "B -1.85 -0.97 -0.07", "B 0.04 -0.98 1.82", "B -0.05 -0.99 -1.89"], "next_state_found": {"method": "HSE06", "higher_by_eV": {"HSE06": 0.07}, "net_spin_μB": 1, "structure": "One O lies on a 4-fold site of N, with 4 B at 1.61 to 1.66 Å. One C lies on a 4-fold site of N, with 4 B at 1.55 to 1.78 Å. Those two atoms are 2.50 Å apart. Its largest moments, in μB, are 0.41 on C and 0.16 on B."}}, {"method": "HSE06", "charge": 0, "stable_for_fermi_levels_eV": [0.29, 5.79], "net_spin_μB": 0, "structure": "One O lies on a 4-fold site of N, with 4 B at 1.59 to 1.74 Å. One C lies on a 4-fold site of N, with 4 B at 1.52 to 1.57 Å. Those two atoms are 2.60 Å apart.", "energy_eV": {"HSE06": -45.779}, "of_which_Kumagai_Oba_correction_eV": 0, "nearest_atoms": ["O -0.92 -0.01 0.92", "C 0.92 0.01 -0.92", "B 0.09 0.98 -0.09", "B 0.02 -0.89 -1.83", "B 1.83 -0.89 -0.02", "B 1.83 0.91 -1.83", "B -1.82 0.94 1.82", "B -1.82 -0.94 -0.06", "B 0.06 -0.94 1.82"]}, {"method": "HSE06", "charge": -1, "stable_for_fermi_levels_eV": null, "net_spin_μB": 1, "structure": "One O lies on a 4-fold site of N, with 3 B at 1.51 to 1.58 Å. One C lies on a 4-fold site of N, with 4 B at 1.54 to 1.57 Å. Those two atoms are 2.58 Å apart. Its largest moments, in μB, are 0.43 on B.", "energy_eV": {"HSE06": -39.71}, "of_which_Kumagai_Oba_correction_eV": 0.245}, {"method": "HSE06", "charge": -2, "stable_for_fermi_levels_eV": null, "net_spin_μB": 0, "structure": "One O lies on a 4-fold site of N, with 3 B at 1.51 to 1.59 Å. One C lies on a 4-fold site of N, with 4 B at 1.54 to 1.56 Å. Those two atoms are 2.46 Å apart. Of the host's other atoms, these have drawn together: B–B from 2.55 to 1.63 Å. Of the host's other atoms, these have drawn apart: B–N from 1.56 to 2.22 Å.", "energy_eV": {"HSE06": -33.867}, "of_which_Kumagai_Oba_correction_eV": 0.91}], "search": {"charges_tried": [-4, -3, -2, -1, 0, 1, 2, 3, 4], "r2SCAN_relaxations_in_the_small_cell": 482, "r2SCAN_relaxations_in_the_main_cell": 42, "HSE06_relaxations": 14}, "host_crystal": {"lattice": "relaxed in r²SCAN", "primitive_cell_Å": ["1.8048 -1.8048 0.0000", "-1.8048 0.0000 -1.8048", "1.8048 1.8048 0.0000"], "atoms_Å": ["B 0.0000 0.0000 0.0000", "N 0.9024 -0.9024 -0.9024"], "static_permittivity_in_r2SCAN_xx_yy_zz": [6.9, 6.9, 6.9], "supercells": {"small": {"atoms": 96, "nearest_image_Å": 8.8}, "main": {"atoms": 216, "nearest_image_Å": 10.8, "matrix": [[-3, 0, 3], [-3, 0, -3], [-3, -6, -3]], "k_point": [0.23, -0.23, -0.25]}, "large": {"atoms": 512, "nearest_image_Å": 14.4}}}, "run_times": ["search of many r²SCAN relaxations, four at a time, in the small cell, 13 runs (96 atoms): 386 to 1,016 s each on 16 vCPUs (AMD EPYC, Intel Xeon).", "r²SCAN relaxation, in the main cell, 44 runs: 24 to 203 s each on 8 vCPUs (AMD EPYC, Intel Xeon).", "HSE06 band edges, in the primitive cell (2 atoms): 5 s on 32 vCPUs (AMD EPYC).", "r²SCAN band edges, in the primitive cell, 2 runs (2 atoms): 6 to 28 s each on 32 vCPUs (AMD EPYC).", "HSE06 relaxation, in the main cell, 15 runs: 4 to 15 s each on one H100.", "r²SCAN relaxation, in the large cell, 4 runs: 4 to 9 s each on one H100.", "PBE0 relaxation, in the main cell, 4 runs: 4 to 9 s each on one H100.", "PBE0 band edges, in the primitive cell (2 atoms): 5 s on 32 vCPUs (AMD EPYC)."]}